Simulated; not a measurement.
{"formula": "MnRhPt3", "space_group": "Cmcm", "property": "relaxed structure and formation energy", "method": {"name": "r²SCAN", "program": "our DFT code", "known_error": "On magnetic metals in our tests, it missed measured formation enthalpies by 0.08 eV per atom and volumes by 2% on average. Its competing phases and elements may have used any of our builds. Put on one zero, their energies agreed within 0.13 meV per atom in nine of ten, but about one magnetic run in fifty ended in another state."}, "notes": ["A learned potential took the relaxation's first steps, and DFT finished it. No distortion of lower symmetry was looked for, except any that an order of spins or orbitals brings, so the crystal may be unstable against one.", "The values with spin–orbit coupling rest on a further run, with no atom moved and the spins started along c. All the others leave it out. In our tests on six compounds, our DFT code and VASP differed by 0.01 eV per atom on average in the coupling's effect on the formation energy.", "The hull is built from a list of measured and predicted phases of these elements, in the same method. Most of those were relaxed by a learned potential and then loosely by DFT, which in a few left the potential's cell as it was.", "In our tests the cohesive energies of 22 transition metals missed by 0.4 eV per atom on average, and a compound carries its elements' errors in proportion.", "The states at the Fermi level are averaged over about 0.1 eV.", "A label such as Pt1 counts that element's sites, in the structure's order.", "The formation energy is relative to antiferromagnetic δ-Mn (lower in r²SCAN than its usual form), fcc Rh and fcc Pt.", "Our list of phases has no other structure of this formula, so none was compared.", "r²SCAN can give a metal moments that are too large, or that the real one lacks, and can choose the wrong order."], "values": {"formation_energy_eV_per_atom": -0.359, "energy_above_hull_meV_per_atom": 52, "cohesive_energy_eV_per_atom": 5.5, "band_gap_eV": 0.0, "states_at_fermi_level_per_eV_per_atom": 0.88, "unenhanced_sommerfeld_coefficient_mJ_per_K2_per_mol_of_atoms": 2.08, "density_g_per_cm3": 16.75, "volume_Å3_per_atom": 14.74, "magnetic_order": "antiferromagnetic", "kind_of_order_is_decided_in_this_method": true, "net_moment_μB_per_formula_unit": 0.0, "formation_energy_with_spin_orbit_eV_per_atom": -0.349, "band_gap_with_spin_orbit_eV": 0.0, "states_at_fermi_level_with_spin_orbit_per_eV_per_atom": 0.87, "dimensions_of_bonding": 3, "is_polar": false, "nearest_neighbours_Å": {"Mn–Pt": 2.71, "Rh–Pt": 2.71, "Pt–Pt": 2.74}, "neighbours": {"Mn": "8 Pt at 2.71 to 2.76 Å and 4 Rh at 2.74 Å [cuboctahedron]", "Rh": "8 Pt at 2.71 to 2.76 Å and 4 Mn at 2.74 Å [cuboctahedron]", "Pt1": "8 Pt (4 at 2.74, 2 at 2.80 and 2 at 2.84 Å), 2 Mn at 2.75 Å and 2 Rh at 2.75 Å [cuboctahedron]", "Pt2": "4 Pt at 2.74 Å, 4 Rh (2 at 2.74 and 2 at 2.76 Å) and 4 Mn (2 at 2.74 and 2 at 2.76 Å) [cuboctahedron]", "Pt3": "2 Mn at 2.71 Å, 2 Rh at 2.71 Å and 8 Pt (4 at 2.74, 2 at 2.84 and 2 at 2.88 Å) [cuboctahedron]"}, "shortest_distances_of_other_pairs_Å": {"Mn–Mn": 3.87, "Rh–Rh": 3.87}, "lowest_mixture_of_other_formulas": [{"formula": "MnPt3", "space_group": "Pm-3m", "share_of_atoms": 0.8, "formation_energy_eV_per_atom": -0.515, "structure_is_from": "the Materials Project"}, {"formula": "Rh", "share_of_atoms": 0.2}], "energy_above_that_mixture_meV_per_atom": 52}, "structure": {"cell": {"a": 3.875, "b": 19.666, "c": 3.867}, "sites": [["Mn", "4c", 0, 0.1505, 0.25], ["Rh", "4c", 0, 0.3492, 0.25], ["Pt", "4c", 0, 0.5516, 0.25], ["Pt", "4c", 0, 0.7506, 0.25], ["Pt", "4c", 0, 0.9459, 0.25]], "relaxed_in": "r²SCAN", "before_relaxation": {"source": "a calculated one from the Alexandria database", "space_group": "Cmcm", "cell": {"a": 3.909, "b": 19.675, "c": 3.89}, "sites": [["Mn", "4c", 0, 0.1513, 0.25], ["Rh", "4c", 0, 0.3497, 0.25], ["Pt", "4c", 0, 0.5517, 0.25], ["Pt", "4c", 0, 0.7507, 0.25], ["Pt", "4c", 0, 0.9451, 0.25]]}}, "run_times": {"relaxation_and_ground_state": ["The learned potential PET-OMat, first guess at the structure, which DFT may not use (10 atoms): 10 s on 4 vCPUs (Intel Xeon).", "Our DFT code, r²SCAN single point, 6 runs (10 atoms, spin-polarised): from 28 s (60 k-points) to 40 s (280 k-points, light settings) on 4 vCPUs (Intel Xeon), summing to 3.5 min.", "Our DFT code, r²SCAN single point, 8 runs (spin-polarised): from 21 s to 52 s (both of those: 20 atoms, 140 k-points, light settings) on 16 vCPUs (Intel Xeon), summing to 4.8 min.", "Our DFT code, r²SCAN relaxation, 3 runs (10 atoms, spin-polarised): from 13 s (240 k-points, 5 steps) to 50 s (640 k-points, 3 steps) on 16 vCPUs, summing to 94 s.", "Our DFT code, r²SCAN single point with band energies (10 atoms, 640 k-points, bands at 270 k-points, spin-polarised): 92 s on 16 vCPUs (Intel Xeon).", "Our DFT code, r²SCAN single point with density of states (10 atoms, 160 k-points, 1,280-point k-mesh for the density of states, spin-polarised): 42 s on 16 vCPUs (Intel Xeon).", "Our DFT code, r²SCAN+SOC single point with density of states (10 atoms, 160 k-points, 1,280-point k-mesh for the density of states): 2.3 min on 16 vCPUs (Intel Xeon).", "Together these used 3.2 vCPU-hours."]}}